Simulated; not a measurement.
{"step": "CH3CO* → CH2CO* + H*", "face": "Ni(111)", "about": "Part of a network of reactions for the thermal atomic layer deposition of Ni on itself. The slab was cut from the crystal at rev-vdW-DF2's lattice (a = 3.497 Å), and is 6.1 Å thick, with its lowest 50% of atoms held. It's a magnet in rev-vdW-DF2, with up to 0.7 μB on an atom, and the learned potentials that proposed its structures take no spin. In rev-vdW-DF2's tests of this slab with Cl, CO and an adatom, a finer k-mesh than the energies' moved an energy of adsorption by up to 0.01 eV (0.8%), a wider cell (where the site was the same) by 0.007 eV (0.4%), and more held layers by 0.01 eV (0.6%), where the percentages are of those energies' mean size. r²SCAN+rVV10 makes the clean slab a stronger magnet than rev-vdW-DF2 does (0.81 μB an atom against 0.65), and can stand apart on it: counted from CH₄ and H₂, it puts a C atom 0.48 eV higher, against at most 0.13 on the pure metals without spin.", "method": "Plane-wave PAW DFT in our DFT code. rev-vdW-DF2 made the structures and vibrations, from starts that learned potentials proposed, and r²SCAN+rVV10, optB88-vdW and RPBE are single points on those structures. optB88-vdW is close kin to rev-vdW-DF2, so their agreement shows little, and RPBE has no dispersion, so it binds large fragments too weakly. A star marks what is adsorbed. Each fragment is alone in its cell on a clean face, where a film that grows is crowded and rough. Energies are electronic, with no zero-point energy unless they say so. The slab is Ni64, with its lowest 32 atoms held, in a cell of 0.85 nm² by 22.5 Å, with a dipole correction. Its k-mesh is 2×2 shifted for structures and 3×3 shifted for energies, which are extrapolated from a Gaussian smearing of 0.2 eV. Each energy had a search for lower electronic states. rev-vdW-DF2's also tested for a magnet, and the other methods have spin only where it found one. Wavenumbers are with the slab held still, so by the reduced mass the stretch of a bond to one of its atoms is too low, by up to about half where that atom is much the lighter. Reactants and products are each at their lowest found, and apart, from runs that aren't among those timed here. Atoms count as bonded within 1.22 times the sum of their covalent radii plus 0.1 Å, and hollows of different stacking aren't told apart.", "search": "The learned potential PET-MAD began 18 scans and 40 guesses with the bonds half made, and refined the lowest, which it also tried at 24 other places. Another learned potential climbed from 32 copies of the lowest tops. DFT tried 2 of the lowest paths, and a lower one may exist. Moves between sites and conformers are taken to be faster than the step. One calculator jumped between all these structures, which is the likely cause of any warning on its trajectory's energy.", "known_errors": ["Against 15 barriers of small molecules on Ru, Rh, Ir and NiAl, derived from measurements (three are those of functionals that match molecular beams, one of them RPBE), the mean absolute error was 0.41 eV (46% of the mean size) in rev-vdW-DF2, 0.50 (55%) in r²SCAN+rVV10, 0.35 (39%) in optB88-vdW and 0.16 (18%) in RPBE. On average rev-vdW-DF2 put the 7 from the gas 0.56 eV (77%) too low, the 5 splittings on the surface 0.29 eV (31%) too low and the 3 recombinations 0.28 eV (22%) too high. In rev-vdW-DF2, 29 differences between them of over 0.2 eV (0.87 on average) were 58% off, and 86% had the right sign. So rev-vdW-DF2 missed our pass mark (0.2 eV and 25%, with differences under 50% off and 85% right in sign). RPBE met it. Trends between faces are barely tested. No measured case had a halogen, a precursor or a large ligand, or was on Mo or a silicide.", "A random 162 steps were searched again on PET-MAD alone, about three times as hard and from another seed. In rev-vdW-DF2 its top was over 0.1 eV lower (about 14% of a typical barrier) in 24, and that much higher in 11. Only 10 of the lower ones were converged saddles that lead to the products, and those were at most 0.5 eV lower.", "As a test of the program alone, VASP made r²SCAN+rVV10 single points on the same structures for 1099 steps of smaller fragments without spin. Its barriers differed from our DFT code's by a mean 0.004 eV (0.6% of their mean size), and by at most 0.03."], "outcome": "The top is a saddle that was converged on DFT's forces, with a negative curvature along its mode. DFT relaxations from its two sides gave the structures before and after it. Those could stop at 0.05 eV/Å, so either may be a shelf and no true minimum.", "top_above_the_reactants_eV": {"rev-vdW-DF2": 0.78, "r²SCAN+rVV10": 0.76, "optB88-vdW": 0.89, "RPBE": 0.96, "range": "0.20 eV, 24% of their mean size (0.13 eV without RPBE)"}, "reaction_energy_eV": {"rev-vdW-DF2": 0.2, "r²SCAN+rVV10": 0.08, "optB88-vdW": 0.32, "RPBE": 0.43, "range": "0.35 eV, 136% of their mean size (0.24 eV without RPBE)", "signs": "agree"}, "rates": {"about": "By transition-state theory, at kT/h over the highest in free energy of the top and the two sides, with no tunnelling, diffusion or count of equivalent paths. Where two fragments meet, a constant is per site, and is to be multiplied by both coverages. The adsorbate's atoms vibrate harmonically on a rigid slab, with imaginary modes and those under 50 cm⁻¹ raised to that, which understates the entropy of what is loosely bound.", "°C": [200, 300, 400], "forward": {"rev-vdW-DF2_zero_point_change_to_the_top_eV": -0.15, "rev-vdW-DF2_prefactor_over_the_top_at_300_°C_per_s": "1.8e+12", "log10_rate_constant_per_s": {"rev-vdW-DF2": [5.4, 6.6, 7.5], "r²SCAN+rVV10": [5.7, 6.8, 7.7], "optB88-vdW": [4.3, 5.8, 6.8], "RPBE": [3.6, 5.1, 6.2], "range": [2.1, 1.7, 1.5], "range_without_RPBE": [1.4, 1.0, 0.9]}}, "backward": {"rev-vdW-DF2_zero_point_change_to_the_top_eV": 0.0, "rev-vdW-DF2_prefactor_over_the_top_at_300_°C_per_s": "8.9e+12", "log10_rate_constant_per_s": {"rev-vdW-DF2": [6.7, 7.9, 8.7], "r²SCAN+rVV10": [5.7, 7.0, 7.9], "optB88-vdW": [6.9, 8.0, 8.8], "RPBE": [7.3, 8.4, 9.1], "range": [1.6, 1.4, 1.2], "range_without_RPBE": [1.2, 1.0, 0.9]}}}, "in_rev-vdW-DF2": {"apart": {"CH3CO*": "C to 2 Ni; O to 1 Ni", "CH2CO*": "C to 2 Ni; C to 3 Ni; O to 1 Ni", "H*": "H to 3 Ni"}, "along_the_path": {"before": {"eV_against_the_top_on_the_structures_mesh": -0.78, "parting_C1–H2_Å": 1.1, "bonded": "C to 2 Ni; O to 1 Ni"}, "top": {"eV_against_the_top_on_the_structures_mesh": 0.0, "parting_C1–H2_Å": 1.57, "bonded": "C to 1 Ni; H to 1 Ni; C to 3 Ni; O to 1 Ni"}, "after": {"eV_against_the_top_on_the_structures_mesh": -0.38, "parting_C1–H2_Å": 2.45, "bonded": "C to 1 Ni; H to 3 Ni; C to 3 Ni; O to 1 Ni"}}, "at_the_top": {"bonds_to_the_slab_Å": {"C1–Ni(s)": [2.11], "H2–Ni(s)": [1.58], "C5–Ni(s)": [1.91, 2.04, 2.28], "O6–Ni(s)": [1.95]}, "own_bonds_Å": {"C1–H3": 1.1, "C1–H4": 1.09, "C1–C5": 1.46, "C5–O6": 1.29}, "bader_charge_e": -0.54, "bader_charges_e": {"C1": -0.11, "H2": -0.05, "H3": 0.07, "H4": 0.07, "C5": 0.5, "O6": -1.02}, "work_function_eV": {"clean": 5.33, "with_it": 4.98}, "d_band_centre_of_the_bonded_atoms_when_clean_eV": -1.46, "moment_of_the_cell_μB": {"clean": 41.45, "with_it": 40.1}, "largest_move_of_a_slab_atom_Å": 0.15, "wavenumbers_cm-1": "904i 132 170 176 310 353 375 445 575 848 965 1019 1053 1325 1383 1536 2982 3073", "structure_Å": "C1 0.00 0.00 2.18; H2 -0.23 -1.25 1.26; H3 -0.70 -0.31 2.97; H4 1.05 -0.22 2.39; C5 -0.31 1.29 1.56; O6 -1.32 1.98 1.95; Ni(s) -0.53 -0.16 0.15; Ni(s) 0.70 1.99 0.11; Ni(s) -1.85 2.06 0.07"}}, "run_times": ["a search for a fragment's poses with the learned potential PET-MAD (70 atoms): 373 s on 16 vCPUs (Intel Xeon).", "a search for a step's saddles with the learned potential PET-MAD (70 atoms): 594 s on 16 vCPUs (Intel Xeon).", "rev-vdW-DF2 search for a saddle and its ends in our DFT code, with the learned potential PET-MAD choosing the steps (70 atoms): 1,071 s on 16 vCPUs (AMD EPYC).", "rev-vdW-DF2 relaxation of a slab in our DFT code (64 atoms): 78 s on 16 vCPUs (AMD EPYC).", "rev-vdW-DF2 single point on a slab in our DFT code, with a search for lower electronic states, 3 runs (64 to 70 atoms): 145 to 414 s each on 16 vCPUs (AMD EPYC, Intel Xeon).", "r²SCAN+rVV10 single point on a slab in our DFT code, with a search for lower electronic states, 2 runs (64 to 70 atoms): 550 to 657 s each on 16 vCPUs (AMD EPYC, Intel Xeon).", "optB88-vdW single point on a slab in our DFT code, with a search for lower electronic states, 2 runs (64 to 70 atoms): 145 to 158 s each on 16 vCPUs (AMD EPYC).", "RPBE single point on a slab in our DFT code, with a search for lower electronic states, 2 runs (64 to 70 atoms): 120 to 316 s each on 16 vCPUs (AMD EPYC, Intel Xeon).", "searches for saddles and their ends with a learned potential, and not DFT (70 atoms): 19 s on one shared H100.", "rev-vdW-DF2 force constants of an adsorbate by finite differences in our DFT code (70 atoms): 1,695 s on 16 vCPUs (Intel Xeon)."]}